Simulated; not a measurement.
{"material": "amorphous Ge₂₈Sb₅Se₄₃Te₂₄", "nominal_atomic_percent": {"Ge": 28.0, "Sb": 5.0, "Se": 43.0, "Te": 24.0}, "how_its_cells_were_made": "A learned potential (a NEP) cooled 6 melts of about 100 atoms (starting temperature 1200 K) at 0.7 K/ps, under 0.3 GPa, and another, PET-MAD, annealed them. VASP, in r²SCAN+rVV10 without spin, then relaxed each glass's atoms and volume at 0 K. The melts were cooled under a load, which was chosen to bring six trial glasses near their measured densities. So fast a quench leaves more disorder than a real glass has, and the composition may really crystallise or unmix.", "cell": "Number 3 of 6. One cell's values scatter about the glass's.", "atoms_in_the_cell": {"Ge": 28, "Sb": 4, "Se": 43, "Te": 24}, "structure": {"method": "A learned potential's quench, last relaxed in r²SCAN+rVV10 by our DFT code.", "cubic_cell_side_angstrom": 14.641, "positions_angstrom": {"Ge": [[5.06, 11.34, 13.03], [13.71, 13.19, 3.38], [13.96, 2.63, 7.16], [8.14, 7.59, 3.94], [7.78, 4.01, 4.57], [8.38, 4.63, 0.98], [0.58, 6.16, 0.05], [3.54, 3.67, 11.38], [1.93, 7.57, 4.96], [11.45, 4.36, 7.54], [2.06, 4.84, 2.51], [12.56, 10.04, 9.86], [10.18, 0.74, 11.54], [9.05, 4.26, 10.25], [1.01, 12.16, 8.79], [6.82, 1.73, 2.68], [14.38, 9.9, 3.55], [1.15, 1.15, 1.99], [9.48, 0.44, 0.66], [5.01, 12.18, 7.88], [10.1, 6.01, 13.22], [12.75, 0.33, 13.85], [13.29, 7.58, 12.66], [8.29, 6.44, 7.39], [3.63, 12.33, 11.3], [1.93, 1.45, 12.91], [6.12, 9.51, 1.2], [6.46, 13.05, 1.68]], "Sb": [[4.47, 7.43, 7.93], [9.97, 11.65, 11.11], [3.09, 1.31, 8.5], [11.63, 7.89, 2.27]], "Se": [[10.98, 5.3, 11.12], [9.89, 13.81, 13.34], [12.13, 1.93, 11.96], [6.03, 11.11, 2.96], [9.77, 2.95, 8.41], [14.36, 0.81, 3.88], [7.64, 8.39, 6.17], [13.38, 4.21, 8.87], [5.25, 14.62, 3.02], [0.61, 11.82, 4.63], [13.88, 5.27, 12.94], [5.82, 3.8, 3.25], [0.38, 8.44, 14.06], [12.87, 10.14, 1.7], [10.68, 6.6, 7.36], [8.75, 13.39, 2.15], [13.59, 7.95, 10.34], [3.65, 6.03, 11.79], [2.99, 9.03, 6.47], [14.4, 5.31, 2.16], [11.13, 8.2, 13.52], [5.12, 13.58, 9.93], [9.45, 5.59, 3.91], [0.19, 2.04, 14.58], [8.68, 1.85, 4.19], [6.99, 4.57, 6.69], [1.65, 8.68, 2.89], [12.53, 11.41, 11.78], [10.14, 13.88, 9.68], [2.25, 13.74, 1.58], [1.31, 2.84, 11.08], [10.26, 9.84, 9.27], [5.81, 13.36, 14.05], [9.5, 9.24, 2.9], [4.1, 2.29, 13.29], [4.73, 3.18, 9.43], [2.68, 12.66, 7.16], [10.77, 4.56, 0.28], [12.27, 3.37, 5.55], [8.02, 10.04, 14.49], [2.83, 2.6, 2.77], [3.23, 5.67, 4.43], [2.87, 5.67, 0.43]], "Te": [[2.37, 6.76, 9.74], [7.44, 6.35, 9.85], [14.41, 6.54, 5.95], [11.4, 12.08, 4.1], [7.98, 2.22, 11.47], [6.97, 9.81, 12.12], [1.58, 13.53, 12.45], [3.86, 9.66, 14.58], [11.66, 1.28, 1.6], [0.01, 12.73, 0.92], [7.15, 0.45, 7.63], [1.8, 3.11, 6.66], [12.67, 8.5, 5.04], [5.97, 7.31, 2.52], [13.18, 0.19, 7.42], [10.4, 13.44, 6.29], [5.68, 9.75, 9.05], [7.62, 12.63, 6.48], [13.68, 10.88, 7.66], [4.89, 1.32, 6.31], [1.96, 10.5, 10.54], [7.44, 1.99, 0.14], [7.56, 6.07, 13.44], [14.51, 14.32, 9.82]]}}, "density": {"method": "The volume that VASP's r²SCAN+rVV10 gave after the learned potential's quench.", "known_error": "It was about 4% under the measured density in 32 chalcogenide glasses and films.", "g_per_cm3": 4.75}, "thermal_conductivity": {"method": "Calculated by the harmonic theory of Allen and Feldman, in r²SCAN+rVV10 without spin, by our plane-wave PAW DFT code. That relaxed the cell's atoms again at its volume, to 0.003 eV/Å, and found its force constants by perturbation theory, at 300 eV and Γ. They were interpolated to 4×4×4 wavevectors, with the long-ranged forces of the Born charges. A mode's diffusivity sums its couplings to the others by the heat flux, and we gave that sum's delta function a Gaussian's standard deviation of 0.35 meV, which is four spacings of the lower half of the modes. The modes have Bose–Einstein statistics, and the structure is frozen at every temperature. Anharmonicity, the long free paths of sound waves, any electrons' heat and a film's interfaces are left out.", "known_error": "It usually reads low, and it failed its check on changes. For about 35 chalcogenide glasses and films at room temperature, it gave a median of about 0.75 of the measured value, and 0.6 to 1.15 for eight in ten. Most bulk selenides read about 0.7, as did Ge₂Sb₂Te₅, the best-measured film, while one laboratory's films and two Te-rich glasses mostly read high. It followed the changes among bulk Ge–Ga–Se glasses, but among like tellurides it did worse than assuming none. Other temperatures are unchecked, and many such glasses soften or crystallise below 600 K.", "at_300_k_w_per_m_k": 0.135, "along_x_y_and_z_at_300_k_w_per_m_k": [0.125, 0.143, 0.138], "by_temperature_w_per_m_k": {"100 K": 0.124, "150 K": 0.13, "200 K": 0.133, "250 K": 0.135, "300 K": 0.135, "400 K": 0.136, "500 K": 0.137, "600 K": 0.137}}, "dielectric_response": {"method": "Perturbation theory in r²SCAN+rVV10 by our DFT code, on one shifted k-point, with the ions' part from the harmonic modes at Γ. One soft mode can dominate that part in a cell.", "known_error": "These weren't checked against measurements, and defect levels in a quenched cell's gap can inflate them. In 99 chalcogenide cells the electronic constant was a median 6% above that of a method in VASP, and the static one 9%. In this cell, the program warned that the k-points may be too few for this response.", "electronic_dielectric_constant": 9.28, "static_dielectric_constant": 15.5, "mean_born_charges_e": {"Ge": 2.35, "Sb": 2.61, "Se": -1.45, "Te": -0.57}}, "run_times": ["r²SCAN+rVV10 relaxation, perturbation theory with a field and Allen–Feldman sums in our DFT code (99 atoms): 1,220 s on 16 vCPUs (AMD EPYC)."]}